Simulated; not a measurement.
{"material": "amorphous Al₇₆Si₂₄ oxide", "family": "silicate glasses and oxynitrides", "design": {"base": "Al", "second": "Si", "second_percent": 24, "third": null, "third_percent": 0, "fourth": null, "fourth_percent": 0, "nitrogen": 0}, "nominal_atomic_percent": {"Al": 29.01, "O": 61.83, "Si": 9.16}, "method": "One cell of this glass, which learned potentials quenched from the melt and DFT then relaxed. One cell's values scatter about the glass's. Springs kept the hot anions from pairing. So fast a quench leaves more disorder than a real glass has, and the composition may really crystallise or unmix. VASP then calculated the cells in r²SCAN+rVV10 at one k-point, without spin. A cell counts as relaxed if no force is over 0.15 eV/Å. A learned potential proposes how the ions follow a strain or a field, and directions in which it slides are pinned. That can leave one cell's modulus a fifth too high. The moduli are Voigt's averages, an upper bound. Neighbours are counted within 1.32 times the cation's usual distance to its three nearest anions, and their means are over the cations. The mean bond length averages each kind of bond's median. The formation energy is from the elements' crystals and molecules, whose runs had their own cutoff and k-meshes, with no correction. The electrons' responses are plain r²SCAN's. The spectrum is of independent electrons on a finer mesh, with the empty bands raised by HSE06's shift. Tauc's line is fitted where α is 30,000 to 200,000 per cm, and no gap is given where it ends well below the cells' lowest transitions. The index is at 633 nm, from ε∞ in a finite field, with that spectrum's dispersion.", "check_against_measurements": {"summary": "Against measurements on dense films and bulk glasses of oxides and oxynitrides, this method's mean error, and its root-mean-square error in a change, were: density 1% low and 5% (45 cases); Young's modulus 18% low and 21% (29 cases); index 1% high and 3% (34 cases); dielectric constant κ 3% low and 37% (76 cases); Tauc gap 13% low and 23% (31 cases, and 1 with no value). Over amorphous materials of all sorts, they were 1% high and 2% for 50 bond lengths, and 1% high and 13% for 53 coordination numbers. No formation energy or thermal conductivity was compared.", "properties": {"density": {"bar": "met", "least_change_taken_as_resolved": "12%"}, "Young's modulus": {"bar": "missed, with an error in a change of 21% (23% among films), against a bar of 11% and 64% for predicting no change", "least_change_taken_as_resolved": "26%"}, "refractive index": {"bar": "missed, with an error in a change of 4.1% among films, against a bar of 3.5% and 19% for predicting no change", "least_change_taken_as_resolved": "7%"}, "dielectric constant κ": {"bar": "missed, with an error in a change of 37% (45% among films), against a bar of 15% and 90% for predicting no change", "least_change_taken_as_resolved": "57%"}, "Tauc gap": {"bar": "missed, with an error in a change of 23%, against a bar of 9% and 39% for predicting no change", "least_change_taken_as_resolved": "26%"}, "mean bond length": {"bar": "missed, with an error in a change of 2.7% among films, against a bar of 2% and 22% for predicting no change", "least_change_taken_as_resolved": "4%"}, "mean coordination number": {"bar": "missed, with an error in a change of 13% (15% among films), against a bar of 10% and 69% for predicting no change", "least_change_taken_as_resolved": "17%"}}}, "atoms_in_the_cell": {"Al": 28, "O": 60, "Si": 9}, "density_g_per_cm3": 2.984, "youngs_modulus_gpa": 136.257, "mean_coordination": 4.459, "mean_bond_length_angstrom": 1.772, "formation_energy_ev_per_atom": -3.147, "static_dielectric_constant": 7.951, "refractive_index": 1.631, "tauc_gap_ev": 5.961, "bulk_modulus_gpa": 87.037, "shear_modulus_gpa": 54.983, "electronic_dielectric_constant": 2.624, "hse06_gap_between_levels_at_gamma_ev": 5.894, "failures": [], "structure_from_the_learned_potential": {"cubic_cell_side_angstrom": 10.319, "positions_angstrom": {"Al": [[2.789, 6.014, 2.506], [8.136, 9.944, 4.492], [1.053, 0.845, 2.087], [9.332, 2.716, 2.238], [4.669, 3.818, 4.342], [7.754, 5.903, 0.376], [8.603, 2.526, 9.81], [9.842, 3.695, 4.908], [0.255, 5.102, 0.8], [5.462, 9.199, 5.773], [6.307, 6.118, 6.157], [9.564, 6.653, 5.874], [2.847, 0.561, 4.637], [7.891, 0.289, 7.509], [5.015, 7.286, 0.68], [0.877, 3.341, 8.838], [3.795, 8.936, 2.953], [8.006, 9.57, 9.951], [6.507, 7.568, 3.483], [2.287, 2.982, 5.766], [8.648, 7.582, 8.255], [7.074, 4.573, 3.311], [9.092, 7.219, 2.859], [2.02, 3.488, 3.076], [2.668, 6.19, 9.764], [8.577, 4.735, 7.689], [1.012, 8.567, 3.946], [6.159, 3.139, 1.25]], "O": [[7.954, 8.588, 3.396], [1.893, 10.122, 3.334], [9.427, 8.471, 9.968], [3.674, 6.106, 0.993], [7.205, 9.835, 1.117], [10.159, 7.154, 4.336], [6.903, 4.404, 7.24], [1.36, 7.209, 0.179], [5.826, 3.265, 3.055], [9.532, 0.795, 1.846], [1.258, 3.947, 4.755], [9.465, 3.399, 8.425], [8.396, 0.842, 9.338], [3.255, 0.655, 9.672], [6.032, 4.944, 4.808], [7.653, 6.249, 3.37], [1.614, 1.187, 5.824], [9.599, 0.094, 7.061], [3.802, 4.068, 6.034], [2.531, 7.641, 3.212], [7.104, 9.891, 5.906], [10.289, 7.553, 7.282], [1.493, 9.559, 8.269], [9.659, 3.529, 0.688], [1.656, 8.793, 5.651], [1.265, 4.848, 9.692], [8.728, 3.818, 3.513], [9.553, 4.924, 6.172], [5.127, 7.812, 2.429], [6.9, 4.74, 1.407], [9.266, 6.206, 1.323], [6.952, 1.75, 7.338], [7.47, 0.866, 3.498], [9.924, 10.036, 4.58], [7.566, 8.98, 8.358], [4.774, 2.93, 8.109], [0.063, 8.385, 2.222], [2.132, 3.303, 7.555], [6.679, 7.225, 0.249], [9.533, 2.163, 5.582], [5.849, 7.614, 5.086], [4.965, 2.095, 0.667], [3.453, 4.619, 3.345], [2.498, 1.875, 1.606], [4.514, 9.131, 7.217], [4.035, 10.046, 1.65], [8.55, 5.943, 9.033], [5.231, 6.611, 7.406], [3.322, 2.278, 4.379], [0.871, 1.687, 9.375], [3.622, 5.144, 8.743], [1.175, 9.915, 0.54], [7.976, 6.823, 6.638], [0.6, 2.383, 2.965], [6.993, 3.294, 9.548], [4.257, 9.798, 4.523], [4.067, 7.736, 9.551], [7.706, 2.181, 1.355], [2.592, 7.298, 7.638], [1.349, 4.975, 2.163]], "Si": [[3.763, 1.098, 0.856], [3.671, 4.009, 7.683], [1.443, 8.364, 7.178], [0.423, 8.409, 0.629], [7.876, 0.648, 1.985], [4.218, 7.718, 7.924], [10.293, 0.782, 5.808], [1.711, 0.339, 9.416], [6.378, 3.041, 8.042]]}}, "structure_relaxed_by_dft": {"cubic_cell_side_angstrom": 10.308, "positions_angstrom": {"Al": [[2.791, 6.007, 2.509], [8.135, 9.931, 4.486], [1.05, 0.841, 2.092], [9.326, 2.713, 2.23], [4.674, 3.809, 4.331], [7.752, 5.911, 0.376], [8.589, 2.514, 9.799], [9.833, 3.686, 4.894], [0.255, 5.094, 0.799], [5.46, 9.189, 5.767], [6.301, 6.11, 6.147], [9.551, 6.639, 5.867], [2.854, 0.558, 4.645], [7.886, 0.282, 7.508], [5.012, 7.289, 0.685], [0.865, 3.348, 8.819], [3.78, 8.934, 2.95], [7.965, 9.544, 9.945], [6.501, 7.562, 3.472], [2.294, 2.985, 5.759], [8.642, 7.571, 8.249], [7.068, 4.57, 3.303], [9.087, 7.214, 2.853], [2.025, 3.475, 3.061], [2.667, 6.19, 9.755], [8.557, 4.731, 7.674], [1.011, 8.559, 3.949], [6.163, 3.147, 1.228]], "O": [[7.946, 8.586, 3.377], [1.903, 10.11, 3.334], [9.407, 8.46, 9.961], [3.674, 6.105, 0.995], [7.16, 9.844, 1.113], [10.147, 7.146, 4.333], [6.882, 4.392, 7.237], [1.375, 7.224, 0.169], [5.823, 3.267, 3.036], [9.52, 0.786, 1.85], [1.26, 3.938, 4.742], [9.441, 3.393, 8.41], [8.378, 0.829, 9.327], [3.25, 0.664, 9.661], [6.035, 4.936, 4.804], [7.65, 6.244, 3.364], [1.621, 1.185, 5.828], [9.593, 0.084, 7.061], [3.805, 4.071, 6.029], [2.522, 7.632, 3.21], [7.105, 9.874, 5.9], [10.273, 7.541, 7.276], [1.493, 9.546, 8.267], [9.654, 3.523, 0.677], [1.661, 8.782, 5.651], [1.254, 4.857, 9.671], [8.72, 3.813, 3.505], [9.536, 4.91, 6.159], [5.114, 7.807, 2.433], [6.903, 4.747, 1.398], [9.266, 6.203, 1.321], [6.938, 1.734, 7.327], [7.464, 0.87, 3.505], [9.925, 10.015, 4.576], [7.55, 8.96, 8.341], [4.753, 2.903, 8.092], [0.065, 8.382, 2.223], [2.117, 3.314, 7.54], [6.684, 7.244, 0.263], [9.528, 2.153, 5.573], [5.854, 7.606, 5.08], [4.958, 2.11, 0.659], [3.451, 4.613, 3.345], [2.496, 1.885, 1.614], [4.512, 9.122, 7.211], [4.033, 10.038, 1.643], [8.535, 5.933, 9.025], [5.214, 6.592, 7.389], [3.33, 2.273, 4.381], [0.867, 1.698, 9.361], [3.629, 5.129, 8.756], [1.167, 9.919, 0.544], [7.964, 6.795, 6.637], [0.597, 2.379, 2.958], [6.971, 3.278, 9.545], [4.259, 9.783, 4.52], [4.078, 7.736, 9.543], [7.704, 2.185, 1.35], [2.584, 7.278, 7.647], [1.356, 4.966, 2.154]], "Si": [[3.763, 1.107, 0.856], [3.664, 4.006, 7.677], [1.44, 8.351, 7.178], [0.422, 8.409, 0.627], [7.86, 0.651, 1.986], [4.212, 7.708, 7.918], [10.291, 0.775, 5.809], [1.704, 0.345, 9.407], [6.357, 3.024, 8.033]]}}, "run_times": ["melt and quench on the learned potential PET-MAD-S 1.6 (with VASP's single points, to correct its pressure), 4 runs (97 atoms): 5,185 to 6,052 s each on 4 vCPUs (AMD EPYC).", "r²SCAN+rVV10 relaxation in VASP, 6 runs (97 to 102 atoms): 172 to 378 s each on 16 vCPUs (AMD EPYC, Intel Xeon).", "r²SCAN response to a field in VASP, 4 runs (97 to 102 atoms): 363 to 684 s each on 16 vCPUs (AMD EPYC, Intel Xeon).", "r²SCAN+rVV10 force constants in VASP, 4 runs (97 to 102 atoms): 309 to 404 s each on 16 vCPUs (AMD EPYC, Intel Xeon).", "r²SCAN+rVV10 elastic constants in VASP, 6 runs (97 to 102 atoms): 539 to 933 s each on 16 vCPUs (AMD EPYC, Intel Xeon).", "HSE06 levels in VASP, 4 runs (97 to 102 atoms): 87 to 119 s each on 16 vCPUs (AMD EPYC, Intel Xeon).", "r²SCAN optical spectrum in VASP, 4 runs (97 to 102 atoms): 285 to 471 s each on 16 vCPUs (AMD EPYC, Intel Xeon).", "melt and quench on the learned potential PET-MAD-S 1.6, 2 runs (102 atoms): 2,827 to 3,025 s each on 4 vCPUs (Intel Xeon)."]}